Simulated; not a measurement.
{"material": "amorphous SiO₂/largely crystalline HfO₂ with an oxide layer of 75% Ti and 25% Dy", "family": "dipole layers between amorphous silica and largely crystalline hafnia", "design": {"dopant": "Dy", "codopant": "Ti", "share": 75}, "added_cations_1e14_per_cm2": {"Dy": 1.81, "Ti": 5.44}, "method": "Learned potentials made this structure. NEP89 quenched the two films, and PET-MAD relaxed them, and then, with every mass set to 25 u, melted the middle of the stack at 5000 K, held it at 3200 K for 4.5 ps, cooled it to 1400 K in 9 ps and then to 100 K, and relaxed it. r²SCAN in our DFT code at 500 eV (PAW, Γ point, dipole correction) then relaxed it for up to 12 steps, towards 0.12 eV/Å. Atoms tagged 0 stayed where the potentials put them, and those tagged 2 moved as one body. The undoped stacks' and crystalline oxides' values were calculated beforehand in our DFT code, with the same PAW files. A threshold shift is the vacuum step of a blank, which is the same stack with a layer of HfO₂, less this stack's. The learned potential is poor for open 4f shells, so it melted Y in place of Dy, and only the DFT relaxation tells the two apart. There Dy is trivalent, with its 4f electrons held in the core, so their levels are left out of the gap.", "check_against_measurements": "This method missed its check: for six elements, differences between mean shifts were 0.32 V off, where 0.25 was allowed and predicting no change gives 0.44. That supports a large change's direction, and not its size. The other quantities are unchecked. Measured with Dy alone, in other stacks: about −0.25 V from a 1 nm cap, of which an unknown share reached the interface (Van Elshocht et al., Journal of Vacuum Science and Technology B 27, 209, 2009). Measured with Ti alone, in other stacks: about +0.25 V for 1 nm of its oxide (Maeng et al., Applied Physics Letters 96, 082905, 2010).", "limits": "There is no silicon channel, gate metal or fixed charge, and the layer was put at the interface by hand. The potentials have no explicit long-range electrostatics. PET-MAD's energies favour large dipoles more than r²SCAN's do, so it probably exaggerates differences between layers. The slab's free faces can set its gap. The melt's height is fixed by an assumed volume for each oxide, which the added thickness mostly repeats.", "note": "This is one small glass. Its step scatters from glass to glass by 0.6 to 1.2 V, depending on the layer, so only the mean of many is a prediction. A state's shares are as our DFT code divides it among the atoms, and another division would give other shares.", "caution": "Some of these results are doubtful; see the notes after them.", "zero_of_the_shifts": "The blank only adds HfO₂ to HfO₂, which should shift nothing, yet its vacuum step lies 0.26 ± 0.05 V from that of the stack with no layer, for an unknown cause. So the zero of these shifts is unsure by about that much, and those from the blank were mostly more negative than the measured ones. This layer's mean shift is negative from the blank and positive from the stack with no layer, so the calculation doesn't show which way it moves a threshold.", "threshold_shift_of_all_cells_V": {"mean": -0.011, "standard_error": 0.064, "cells": 127, "mean_from_the_stack_with_no_layer": 0.257}, "r2SCAN": {"vacuum_step_hafnia_less_silica_eV": -1.441, "slab_gap_eV": 2.373, "highest_filled_state_shares": {"Si": 0.0, "O": 0.93, "Hf": 0.05, "Ti": 0.02, "Dy": 0.0}, "lowest_empty_state_shares": {"Si": 0.0, "O": 0.18, "Hf": 0.02, "Ti": 0.8, "Dy": 0.0}, "threshold_shift_V": -0.085, "largest_force_left_eV_per_angstrom": 0.446, "dopants": {"Dy": {"effective_coordination_number": 4.66, "oxygen_bond_angstrom": 2.221, "share_of_its_oxygens_on_Si": 0.25, "share_of_its_oxygens_on_Hf": 0.5}, "Ti": {"effective_coordination_number": 4.71, "oxygen_bond_angstrom": 1.907, "share_of_its_oxygens_on_Si": 0.39, "share_of_its_oxygens_on_Hf": 0.52}}, "Si_O_Si_bridges": 42, "oxygens_on_one_Si": 12, "O_O_bonds": 0}, "structure_from_the_learned_potentials": {"cell_angstrom": [10.5, 10.5, 29.0], "elements": "Si Si O O Si O Si O Si Si O O O O O O Si O O Si O O Si O O O O O Si O O O O Si O O Si Si O O Si O Si Si O O Si Si O O O O O O Si O O O O O O O Si O O Si O Si Si O O Si O O O Hf Hf O Hf Hf O Hf Hf O O O O O O Hf O O O O O O O O O Hf Hf O O O Hf Hf O O O Hf O O O O Hf O Hf O O Hf Hf O Hf Hf Hf Hf O O O O O Hf O Hf O O O O O Hf O O O Hf O O O Ti O O Ti Dy O O O Ti Ti O O O Ti O Ti O Dy O O", "tags": "10101111000111100010000110110000000110011110001110101001110001100001000111221222111212212211122122212112111212222121112212112121112222112121112211111111111111111111111", "positions_angstrom": [[9.961, 5.018, 10.923], [3.743, 7.962, 6.177], [6.837, 5.878, 13.079], [6.683, 7.696, 8.072], [6.924, 5.1, 11.66], [1.342, 7.962, 9.44], [6.794, 10.318, 12.016], [2.696, 5.618, 9.218], [7.82, 4.75, 7.23], [2.595, 2.684, 7.506], [5.491, 1.182, 6.343], [3.689, 2.029, 14.516], [3.251, 9.06, 13.493], [6.045, 0.869, 13.034], [5.965, 10.064, 10.606], [7.615, 5.301, 8.748], [2.109, 6.927, 8.486], [10.08, 1.79, 8.343], [6.347, 6.261, 10.593], [6.416, 6.373, 8.956], [4.412, 10.348, 8.305], [3.906, 3.559, 7.826], [4.159, 0.345, 6.769], [8.272, 0.396, 11.638], [4.612, 10.342, 15.454], [9.396, 4.462, 7.066], [3.582, 3.374, 12.459], [4.502, 1.626, 10.652], [6.806, 7.455, 6.46], [1.114, 6.364, 7.354], [6.284, 1.548, 8.84], [2.072, 2.208, 8.942], [2.573, 7.153, 5.325], [4.028, 4.717, 8.946], [5.128, 5.672, 8.294], [0.143, 3.745, 10.133], [10.216, 7.927, 9.543], [6.64, 1.864, 7.274], [7.368, 5.939, 6.204], [1.651, 3.973, 14.111], [0.362, 4.936, 13.909], [8.444, 4.671, 11.326], [9.834, 10.448, 11.465], [9.496, 8.738, 6.532], [3.752, 9.564, 5.877], [1.523, 3.654, 6.833], [3.188, 3.493, 14.006], [0.524, 2.238, 9.583], [4.44, 4.191, 10.326], [0.493, 5.216, 5.137], [6.196, 3.634, 11.854], [6.892, 3.44, 6.997], [9.586, 4.023, 14.39], [9.544, 8.254, 8.093], [1.056, 6.641, 5.762], [9.917, 6.413, 10.071], [9.781, 9.088, 10.553], [0.224, 1.135, 10.738], [3.296, 7.754, 7.741], [2.926, 1.389, 6.616], [8.011, 1.134, 6.877], [6.886, 8.877, 12.777], [4.737, 3.058, 11.392], [10.473, 7.84, 5.58], [5.292, 7.533, 5.844], [9.605, 1.288, 6.849], [10.063, 10.273, 6.467], [5.222, 0.592, 9.593], [0.107, 3.94, 6.129], [7.954, 8.522, 5.99], [10.096, 2.412, 5.74], [4.075, 8.913, 14.833], [5.799, 2.131, 20.095], [8.54, 2.299, 19.58], [1.942, 3.96, 22.046], [8.662, 0.459, 23.428], [6.932, 1.979, 18.241], [4.66, 7.465, 21.853], [3.415, 0.461, 23.438], [6.076, 2.21, 22.327], [8.526, 9.166, 20.039], [9.736, 7.361, 19.702], [1.652, 2.191, 18.455], [9.913, 3.963, 21.842], [0.529, 2.108, 20.254], [9.912, 0.462, 21.846], [4.711, 2.214, 23.804], [5.78, 9.113, 20.236], [4.661, 0.465, 21.85], [0.829, 5.711, 22.328], [3.332, 2.426, 19.571], [5.988, 5.728, 16.317], [0.427, 5.76, 20.265], [9.91, 7.462, 21.843], [1.941, 7.463, 22.048], [1.511, 0.32, 15.44], [9.959, 2.214, 23.802], [7.519, 9.212, 23.852], [7.519, 5.707, 23.857], [7.044, 9.173, 18.668], [6.076, 9.211, 22.33], [3.046, 8.134, 15.888], [3.087, 7.469, 18.185], [2.269, 2.211, 23.863], [9.657, 7.146, 16.289], [9.6, 0.485, 19.743], [3.37, 5.641, 20.146], [2.27, 9.212, 23.862], [0.58, 9.189, 20.112], [3.414, 7.461, 23.439], [7.191, 0.461, 22.036], [4.661, 3.968, 21.852], [1.941, 0.461, 22.049], [5.767, 0.249, 18.304], [0.828, 2.211, 22.331], [8.269, 0.221, 18.051], [7.004, 5.892, 18.146], [8.232, 7.632, 17.957], [9.96, 9.207, 23.802], [8.665, 7.458, 23.429], [9.836, 4.022, 19.748], [7.518, 2.209, 23.851], [4.353, 0.517, 19.696], [4.304, 7.382, 19.838], [0.828, 9.21, 22.331], [1.835, 9.096, 18.482], [7.191, 3.961, 22.037], [3.236, 9.239, 19.969], [5.9, 5.846, 20.041], [10.15, 8.994, 15.796], [7.188, 7.459, 22.044], [3.414, 3.961, 23.438], [9.96, 5.708, 23.799], [8.664, 3.958, 23.427], [0.34, 7.623, 18.016], [8.553, 5.335, 16.726], [4.711, 5.712, 23.814], [6.284, 3.957, 18.244], [2.268, 5.712, 23.858], [4.52, 4.165, 19.667], [0.473, 3.741, 18.208], [2.469, 2.602, 16.708], [4.713, 9.214, 23.808], [6.074, 5.709, 22.335], [8.497, 2.548, 16.774], [10.481, 10.082, 12.881], [2.964, 0.312, 17.987], [8.252, 3.892, 15.609], [4.018, 5.064, 17.586], [8.556, 5.586, 19.471], [3.038, 1.06, 15.993], [1.19, 8.958, 14.163], [5.339, 2.19, 16.702], [5.262, 7.79, 14.995], [6.605, 3.336, 14.968], [5.991, 1.301, 14.845], [5.117, 4.037, 16.269], [8.148, 7.499, 15.018], [0.261, 5.31, 12.323], [5.593, 7.563, 18.062], [4.256, 6.826, 16.79], [0.388, 0.497, 18.129], [6.8, 7.479, 13.926], [0.382, 6.336, 14.804], [9.589, 0.53, 16.169], [4.037, 4.573, 14.888], [7.448, 0.548, 15.343]]}, "structure_after_r2SCAN": {"cell_angstrom": [10.5, 10.5, 29.0], "elements": "Si Si O O Si O Si O Si Si O O O O O O Si O O Si O O Si O O O O O Si O O O O Si O O Si Si O O Si O Si Si O O Si Si O O O O O O Si O O O O O O O Si O O Si O Si Si O O Si O O O Hf Hf O Hf Hf O Hf Hf O O O O O O Hf O O O O O O O O O Hf Hf O O O Hf Hf O O O Hf O O O O Hf O Hf O O Hf Hf O Hf Hf Hf Hf O O O O O Hf O Hf O O O O O Hf O O O Hf O O O Ti O O Ti Dy O O O Ti Ti O O O Ti O Ti O Dy O O", "tags": "10101111000111100010000110110000000110011110001110101001110001100001000111221222111212212211122122212112111212222121112212112121112222112121112211111111111111111111111", "positions_angstrom": [[10.036, 4.978, 10.871], [3.743, 7.962, 6.177], [6.823, 5.701, 13.048], [6.683, 7.696, 8.072], [6.976, 5.039, 11.574], [1.367, 7.993, 9.423], [6.834, 10.148, 11.926], [2.706, 5.631, 9.226], [7.82, 4.75, 7.23], [2.595, 2.684, 7.506], [5.491, 1.182, 6.343], [4.051, 2.1, 14.673], [3.351, 8.532, 13.46], [6.058, 0.676, 12.922], [6.013, 9.964, 10.509], [7.615, 5.301, 8.748], [2.109, 6.927, 8.486], [10.08, 1.79, 8.343], [6.353, 6.24, 10.59], [6.416, 6.373, 8.956], [4.412, 10.348, 8.305], [3.906, 3.559, 7.826], [4.159, 0.345, 6.769], [8.289, 0.306, 11.606], [4.742, 10.017, 15.202], [9.396, 4.462, 7.066], [3.836, 3.349, 12.562], [4.52, 1.548, 10.665], [6.806, 7.455, 6.46], [1.114, 6.364, 7.354], [6.284, 1.548, 8.84], [2.072, 2.208, 8.942], [2.573, 7.153, 5.325], [4.028, 4.717, 8.946], [5.128, 5.672, 8.294], [0.144, 3.726, 10.032], [10.245, 7.923, 9.532], [6.64, 1.864, 7.274], [7.368, 5.939, 6.204], [1.755, 3.628, 14.059], [0.441, 4.543, 13.792], [8.52, 4.706, 11.304], [9.866, 10.43, 11.467], [9.496, 8.738, 6.532], [3.752, 9.564, 5.877], [1.523, 3.654, 6.833], [3.344, 3.446, 14.073], [0.536, 2.216, 9.565], [4.352, 4.113, 10.323], [0.493, 5.216, 5.137], [6.32, 3.536, 11.622], [6.892, 3.44, 6.997], [9.686, 3.556, 14.149], [9.544, 8.254, 8.093], [1.056, 6.641, 5.762], [10.006, 6.404, 10.077], [9.835, 9.048, 10.59], [0.235, 1.123, 10.734], [3.296, 7.754, 7.741], [2.926, 1.389, 6.616], [8.011, 1.134, 6.877], [6.931, 8.691, 12.671], [4.812, 3.0, 11.342], [10.473, 7.84, 5.58], [5.292, 7.533, 5.844], [9.605, 1.288, 6.849], [10.063, 10.273, 6.467], [5.246, 0.552, 9.575], [0.107, 3.94, 6.129], [7.954, 8.522, 5.99], [10.096, 2.412, 5.74], [4.129, 8.532, 14.839], [6.038, 1.53, 19.919], [8.777, 1.654, 19.432], [2.184, 3.326, 21.866], [8.904, -0.175, 23.247], [7.179, 1.378, 18.109], [4.903, 6.831, 21.672], [3.657, -0.172, 23.257], [6.318, 1.577, 22.147], [8.756, 8.562, 19.871], [10.007, 6.762, 19.51], [1.852, 1.578, 18.355], [10.155, 3.33, 21.661], [0.765, 1.479, 20.098], [10.154, -0.172, 21.665], [4.953, 1.581, 23.623], [6.008, 8.492, 20.077], [4.903, -0.169, 21.669], [1.071, 5.078, 22.147], [3.542, 1.778, 19.508], [6.096, 5.171, 16.187], [0.648, 5.142, 20.068], [10.152, 6.829, 21.662], [2.184, 6.83, 21.867], [1.803, 0.088, 15.276], [10.202, 1.58, 23.621], [7.762, 8.578, 23.671], [7.761, 5.073, 23.676], [7.253, 8.569, 18.524], [6.318, 8.578, 22.149], [3.13, 7.969, 16.018], [3.244, 6.664, 18.004], [2.511, 1.578, 23.682], [9.773, 6.76, 16.121], [9.865, -0.175, 19.552], [3.597, 4.99, 20.064], [2.512, 8.578, 23.682], [0.845, 8.56, 19.865], [3.656, 6.828, 23.259], [7.433, -0.173, 21.856], [4.903, 3.335, 21.672], [2.183, -0.172, 21.869], [5.991, -0.36, 18.148], [1.07, 1.577, 22.151], [8.496, -0.383, 17.851], [7.172, 5.306, 17.98], [8.434, 7.038, 17.823], [10.202, 8.574, 23.622], [8.907, 6.824, 23.248], [10.022, 3.413, 19.568], [7.76, 1.575, 23.67], [4.572, -0.093, 19.526], [4.507, 6.71, 19.657], [1.07, 8.577, 22.15], [2.156, 8.428, 18.092], [7.434, 3.328, 21.857], [3.495, 8.601, 19.618], [6.125, 5.212, 19.876], [10.4, 8.588, 15.614], [7.43, 6.826, 21.863], [3.656, 3.327, 23.258], [10.202, 5.075, 23.618], [8.906, 3.325, 23.246], [0.542, 7.069, 17.768], [8.697, 4.885, 16.46], [4.953, 5.078, 23.633], [6.557, 3.342, 18.036], [2.51, 5.078, 23.678], [4.742, 3.52, 19.533], [0.624, 3.074, 18.02], [2.876, 2.25, 16.781], [4.955, 8.58, 23.628], [6.316, 5.075, 22.154], [8.706, 2.066, 16.637], [10.513, 10.129, 12.908], [3.179, -0.178, 17.771], [8.431, 3.404, 15.463], [4.318, 4.401, 17.602], [8.786, 4.97, 19.234], [3.333, 0.735, 15.942], [1.296, 8.83, 13.959], [5.53, 1.556, 16.613], [5.31, 7.398, 14.989], [6.725, 2.902, 14.907], [6.198, 0.928, 14.74], [5.195, 3.396, 16.189], [8.19, 7.29, 14.962], [0.403, 5.078, 12.254], [5.771, 6.96, 17.91], [4.414, 6.133, 16.578], [0.598, -0.05, 17.915], [6.848, 7.306, 13.862], [0.426, 5.878, 14.73], [9.768, 0.12, 16.021], [3.978, 4.576, 15.073], [7.668, 0.134, 15.128]]}, "notes_on_the_results": {"known_limit": "Where our DFT code holds a lanthanide's 4f shell in the core, it uses pslibrary's PAW files with an added f projector. That projector was set by agreement with VASP, so a repeat in VASP isn't wholly independent. "}, "run_times": ["melt and quench of 2 cells with the learned potential PET-MAD, 64 runs (167 atoms): 2,048 to 5,146 s each on 4 vCPUs (AMD EPYC, Intel Xeon).", "r²SCAN relaxation in our DFT code, 127 runs (167 atoms): 100 to 1,174 s each on 16 vCPUs (AMD EPYC, Intel Xeon).", "HSE06 single point in our DFT code, 4 runs (167 atoms): 507 to 1,115 s each on 16 vCPUs (AMD EPYC, Intel Xeon)."]}